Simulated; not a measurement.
{"formula": "FrNiGaF6", "space_group": "Imma", "property": "magnetic ordering temperature, exchange couplings and magnons", "method": {"name": "r²SCAN+U (U = 2.4 eV on Ni) fit to collinear orders' energies, with a classical Monte Carlo", "program": "The DFT code and UppASD 6.0.2", "known_error": "On oxides and fluorides with a U it was mostly too low, and came within a quarter of the measured ordering temperature for 7 of 9 in our first test but only 1 of 11 in a second, where it gave 0.1 to 2 times the measured one, and it was far too high for a ferromagnetic iodide."}, "notes": ["These values belong to the calculated collinear order, which may well not be the real one, and another order would have others.", "The couplings are from the energies of collinear orders, with the relaxed crystal held. 14 runs were made, in cells of up to 36 atoms. The k-meshes have 24 to 48 points.", "The magnons are from linear spin-wave theory without anisotropy.", "The Curie–Weiss temperature is much rougher than an ordering temperature, and can have the wrong sign where couplings compete.", "A coupling's neighbours are the number of such pairs that an atom of its first site has, on average.", "With the same couplings, quantum spins S would have mean-field and Curie–Weiss temperatures (S + 1)/S times as large as these classical ones.", "With a U the couplings and magnons may still be too strong. Classical spins order too low, which can hide that in the temperature.", "The values leave out spin–orbit coupling.", "The remaining notes are on the crystal's structure and ground state.", "Nearly all the compounds of Fr from which the hull is built are copies of like elements' compounds, so a missing competing phase is likelier than usual.", "In our tests on five chlorides and bromides, the gap in r²SCAN with a U was up to 1.5 eV too narrow. We have tested no fluoride, whose gap may be several eV too narrow.", "r²SCAN+U can choose the wrong magnetic order, or give one to a crystal that really has none."], "values": {"neel_temperature_K": 11, "mean_field_temperature_K": 36, "curie_weiss_temperature_K": -36, "model_keeps_the_order": true, "magnon_bandwidth_meV": 9.2, "fastest_magnon_speed_km_per_s": 5.0, "slowest_magnon_speed_km_per_s": 1.2, "mean_spins_with_what_they_induce_μB": {"Ni": 2.0}, "chief_couplings": [{"pair": "Ni–Ni", "distance_Å": 3.64, "neighbours": 2, "spins": "opposed", "J_meV": -4.35}, {"pair": "Ni–Ni", "distance_Å": 6.31, "neighbours": 4, "spins": "opposed", "J_meV": -0.13}]}, "structure": {"cell": {"a": 7.288, "b": 7.301, "c": 10.297}, "sites": [["Fr", "4e", 0, 0.25, 0.6225], ["Ni", "4c", 0.25, 0.25, 0.25], ["Ga", "4a", 0, 0, 0], ["F", "4e", 0, 0.25, 0.3239], ["F", "4e", 0, 0.25, 0.9399], ["F", "16j", 0.1839, 0.05, 0.1221]], "relaxed_in": "r²SCAN+U (U = 2.4 eV on Ni)", "starting_structure": "a guess, made by putting other elements into another crystal's structure, with its cell estimated from like compounds, by learned potentials and a fit to DFT's volumes"}, "ground_state": {"method": "r²SCAN+U", "program": "dft", "energy_above_hull_meV_per_atom": 0, "magnetic_order": "antiferromagnetic"}, "notes_on_the_results": {"notes": ["They are fitted to E = −Σ J e·e over pairs of unit vectors, so a positive J favours parallel spins. There are 6 couplings, out to 7.3 Å, which take in those of longer bonds. Of the couplings, 4 are too small to tell from none, and taken as none. The fit misses the energies by 0.02 meV per spin, where those energies span 9.3 meV per spin.", "All of one atom's couplings add up to: Ni +9.23 meV. In such a sum each counts as positive where it favours this order. In the model, parallel spins lie 9.2 meV per spin above this order, with the structure held.", "In the model this order is stable against every small turn, so no spiral, canting or other order lies lower."]}, "run_times": {"this_property": ["r²SCAN+U single point, 2 runs (18 atoms, 48 k-points, spin-polarised): 65 to 91 s each on 4 vCPUs (Intel Xeon).", "r²SCAN+U single point, 12 runs (36 atoms, 24 k-points, spin-polarised): 28 to 98 s each on 16 vCPUs (Intel Xeon), summing to 11 min.", "UppASD, classical Heisenberg Monte Carlo temperature scan with the model's ground state and spin waves (2 spins and 6 couplings per cell, supercells of some thousands of spins): 16 s on 16 vCPUs (AMD EPYC).", "Together these used 3.3 vCPU-hours."]}}